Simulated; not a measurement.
{"formula": "Sc3NTe3", "space_group": "P2_1/c", "property": "refractive index and optical absorption", "method": {"name": "r²SCAN by independent particles, moved to HSE06's gap, without excitons, local fields, phonons or spin–orbit coupling", "program": "dft", "known_error": "In our tests on 54 crystals with direct gaps over 1.2 eV, it missed the refractive index measured below the gap by 3% on average, while Abbe numbers were about a quarter too high, and absorption near the edge was often only half the measured."}, "notes": ["If p, d or f levels of Te form a band edge, spin–orbit coupling mixes them, which can brighten a weak or forbidden transition, though not one that parity forbids, and can shrink the spread between polarisations.", "The onsets share the error of HSE06's gap. In our tests on 150 semiconductors to which it gave 1 to 4 eV, HSE06 missed the measured gap by 0.3 eV on average, and was up to about 1 eV too narrow in ionic ones.", "The remaining notes are on the crystal's structure and ground state.", "With spin–orbit coupling a gap in r²SCAN is usually too narrow, so it needn't be nearer the real one than the gap without."], "caution": "Some of these results are doubtful; see the notes after them.", "structure": {"cell": {"a": 7.679, "b": 11.37, "c": 8.217, "beta": 108.58}, "sites": [["Sc", "4e", 0.0963, 0.0227, 0.3664], ["Sc", "4e", 0.2636, 0.7085, 0.1417], ["Sc", "4e", 0.3378, 0.0836, 0.7915], ["N", "4e", 0.1739, 0.5357, 0.1207], ["Te", "4e", 0.0096, 0.2339, 0.6944], ["Te", "4e", 0.2777, 0.5192, 0.5924], ["Te", "4e", 0.4528, 0.2007, 0.523]], "relaxed_in": "r²SCAN", "starting_structure": "a guess, made by putting other elements into another crystal's structure, and relaxing or resizing it with learned potentials"}, "values": {"refractive_index_at_long_wavelengths": 3.24, "electronic_permittivity": 10.5, "refractive_index_at_589_nm": 3.91, "refractive_index_at_589_nm_by_polarisation": {"nearly perpendicular to the bc plane": 3.75, "along b": 3.84, "at 7° from c": 4.16}, "birefringence_at_long_wavelengths": 0.251, "birefringence_at_589_nm": 0.41, "abbe_number": null, "onset_of_direct_absorption_at_1_per_μm_eV": 1.55, "onset_above_band_gap_eV": 0.27, "onset_of_direct_absorption_at_10_per_μm_eV": 1.93, "direct_absorption_at_589_nm_per_μm": 17, "efficiency_of_an_ideal_solar_cell_0.5_μm_thick_by_direct_absorption_percent": 25.9}, "ground_state": {"method": "r²SCAN", "program": "dft", "energy_above_hull_meV_per_atom": 80, "magnetic_order": "none"}, "notes_on_the_results": {"notes": ["Every transition is moved up by 0.44 eV, which makes the least direct gap 1.29 eV, as in HSE06. That is also its band gap, to within 0.02 eV.", "The transition across r²SCAN's least direct gap, at Γ, is forbidden or nearly so: its Kane energy 2|p|²/m is under 0.01 eV. The first transition at that point whose mean Kane energy is 1 eV or more lies 0.59 eV higher.", "Some polarisation reaches 1 per μm at 1.51 eV, and at 1.76 eV all of them do, a spread of 0.25 eV. The first polarisation lies at 32° from a and the last along c, 75° apart.", "Up to 8 eV, the mean ε₂, smoothed by 0.1 eV, has a peak of 12 at 3.0 eV.", "Light of 589 nm lies above the direct gap, so the index there is the real part of a complex one, which we haven't tested and which can change fast with the wavelength. The mean index doesn't rise from 656 nm to 486, where it is 4.05 and 3.84, so it has no Abbe number.", "Sunlight (AM1.5G) offers 36.5 mA/cm² above the band gap of 1.28 eV, of which a film 500 nm thick on a mirror, with no reflection at its front, absorbs 28.9. With only the radiative loss of a perfect absorber with that gap, a film's efficiency would be 25.9%.", "Spin–orbit coupling, which is left out, narrows the least direct gap by 0.18 eV, and may move the onsets by as much.", "The remaining notes are on the crystal's structure and ground state.", "The ground state's band edges weren't searched for again with spin–orbit coupling, so its gap with that may be too wide.", "Without spin–orbit coupling, a narrow gap in r²SCAN of a compound of Sb, Te, Hg or Tl can be too wide as well as too narrow."]}, "run_times": {"this_property": ["HSE06 single point with band energies (28 atoms, 20 k-points, bands at 8 k-points): 70 s on 32 vCPUs (Intel Xeon).", "r²SCAN single point with independent-particle optics (28 atoms, 48 k-points, 24-point k-mesh for the optics, 356 bands, k·p interpolation between the k-points): 2.5 min on 16 vCPUs (Intel Xeon).", "r²SCAN single point with independent-particle optics (28 atoms, 48 k-points, 1 k-point for the optics, 101 empty bands): 90 s on 16 vCPUs (Intel Xeon).", "Together these used 1.7 vCPU-hours."]}}